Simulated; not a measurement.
{"formula": "CaCoSi3", "space_group": "Cmmm", "property": "orbital make-up of the electronic states", "method": {"name": "r²SCAN, with Löwdin's projections of the states", "program": "our DFT code", "known_error": "In our tests on 61 crystals, our DFT code and VASP agreed within 0.05 eV on a centre and 1 point on a share nine times in ten, but another choice of orbitals often changes a share by 10 to 60% of itself, and typically moves a centre by 0.1 eV, or by 0.3 for an early metal's d and 0.7 for a metal's p."}, "notes": ["Our DFT code projects the states on free atoms' orbitals, made orthogonal by Löwdin's method, and our own script averages over energy, so counts and shares are approximate.", "A shell's centre is the mean energy of the middle 80% of its filled states, over all its element's atoms, and its marks are the means around their 10% and 90% points. Its count includes its share of the bonds, so a formally empty shell has one too.", "Energies are from the Fermi level, and states are counted down to −12 eV, or −17 for Si 3p. A shell may have gaps between its marks, so its centre is a mean and needn't be a level. Weight in a distant band can pull a mark far out, and the centre too.", "Densities of states are of both spins, and are converged to about 5%, except beside narrow peaks and in dips. Those at the Fermi level are averaged over about 0.1 eV, so beside a steep edge they take in its tail.", "The rest of the states lies in shells that aren't named, such as most elements' outer s, or in no orbital, as between the atoms. Most metals' empty p shells aren't projected on, so their neighbours' counts and shares take in part of that weight.", "The empty d shell of Ca is projected on for the shares, and not for the counts.", "The d shell of Ca is wide enough to take in part of the neighbours' states, so its weight at the Fermi level can be too high.", "The remaining notes are on the crystal's structure and ground state.", "r²SCAN puts the magnetic metals Cr, Fe and Co too low in energy beside many of their compounds, so one that has been made can seem unstable, most of all where that element is among its competing phases."], "caution": "The crystal's structure or ground state is in some doubt; see the notes after the results.", "structure": {"cell": {"a": 3.878, "b": 21.087, "c": 4.071}, "sites": [["Ca", "4i", 0, 0.1685, 0], ["Co", "4j", 0, 0.3927, 0.5], ["Si", "4i", 0, 0.444, 0], ["Si", "4j", 0, 0.0559, 0.5], ["Si", "4j", 0, 0.2843, 0.5]], "relaxed_in": "r²SCAN", "starting_structure": "a calculated one from the Alexandria database"}, "values": {"filled_shells": {"Co 3d": {"electrons_per_atom": 8.1, "centre_eV": -1.91, "lower_mark_eV": -3.6, "upper_mark_eV": -0.6}, "Si 3p": {"electrons_per_atom": 3.0, "centre_eV": -3.38, "lower_mark_eV": -7.7, "upper_mark_eV": -0.9}}, "states_at_the_fermi_level_per_eV_per_atom": 0.5, "mean_states_per_eV_per_atom_in_ranges_from_the_fermi_level": {"−1.5 to 0 eV": 0.66, "−0.3 to 0 eV": 0.5, "0 to 0.3 eV": 0.48, "0 to 1.5 eV": 0.32}, "shares_at_the_fermi_level_percent": {"Co 3d": 44, "Si 3p": 35, "Ca 3d": 12, "the rest": 9}, "states_at_the_fermi_level_per_eV_per_atom_of_its_element": {"Ca 3d": 0.3, "Co 3d": 1.1, "Si 3p": 0.29}}, "ground_state": {"method": "r²SCAN", "program": "our DFT code", "energy_above_hull_meV_per_atom": 96, "magnetic_order": "none"}, "notes_on_the_results": {"notes": ["Within 1.5 eV of the Fermi level the density of states, per eV and atom and averaged over about 0.1 eV, is highest (0.87) at −1.05 eV. Within 1.5 eV of the Fermi level it is lowest (0.21) at +1.35 eV.", "The remaining notes are on the crystal's structure and ground state.", "Another structure of this formula, one built by analogy with a form of CaIrSi₃, in space group I4mm, lies 30 meV per atom below the crystal."]}, "run_times": {"this_property": ["Our DFT code, r²SCAN single point with density of states, 2 runs (10 atoms, 9×9×9 k-mesh, 4,624-point k-mesh for the density of states): 53 to 60 s each on 16 vCPUs (Intel Xeon).", "Of these, the runs added for the analysis of the shells (methods run: r²SCAN) used 16 vCPU-minutes.", "Of these, the runs added for the analysis of the Fermi level (methods run: r²SCAN) used 14 vCPU-minutes.", "A calculation may also rest on runs that weren't added for it."]}}